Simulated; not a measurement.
{"formula": "BaAgAu2Ga", "space_group": "I-4m2", "property": "orbital make-up of the electronic states", "method": {"name": "r²SCAN, with Löwdin's projections of the states", "program": "our DFT code", "known_error": "In our tests on 61 crystals, our DFT code and VASP agreed within 0.05 eV on a centre and 1 point on a share nine times in ten, but another choice of orbitals often changes a share by 10 to 60% of itself, and typically moves a centre by 0.1 eV, or by 0.3 for an early metal's d and 0.7 for a metal's p."}, "notes": ["Our DFT code projects the states on free atoms' orbitals, made orthogonal by Löwdin's method, and our own script averages over energy, so counts and shares are approximate.", "A shell's centre is the mean energy of the middle 80% of its filled states, over all its element's atoms, and its marks are the means around their 10% and 90% points. Its count includes its share of the bonds, so a formally empty shell has one too.", "Energies are from the Fermi level, and states are counted down to −12 eV, or −17 for Ba 5p, Ga 4s and Ga 4p. A shell may have gaps between its marks, so its centre is a mean and needn't be a level. Weight in a distant band can pull a mark far out, and the centre too.", "Densities of states are of both spins, and are converged to about 5%, except beside narrow peaks and in dips. Those at the Fermi level are averaged over about 0.1 eV, so beside a steep edge they take in its tail.", "The rest of the states lies in shells that aren't named, such as most elements' outer s, or in no orbital, as between the atoms. Most metals' empty p shells aren't projected on, so their neighbours' counts and shares take in part of that weight.", "The empty d shell of Ba is projected on for the shares, and not for the counts.", "The d shell of Ba is wide enough to take in part of the neighbours' states, so its weight at the Fermi level can be too high.", "These states are calculated without spin–orbit coupling, which would split Au 5d and Ba 5p."], "structure": {"cell": {"a": 4.506, "c": 11.75}, "sites": [["Ba", "2a", 0, 0, 0], ["Ag", "2c", 0, 0.5, 0.25], ["Au", "4e", 0, 0, 0.3809], ["Ga", "2d", 0, 0.5, 0.75]], "relaxed_in": "r²SCAN", "starting_structure": "a calculated one from the Alexandria database"}, "values": {"filled_shells": {"Ba 5p": {"electrons_per_atom": 6.0, "centre_eV": -13.66, "lower_mark_eV": -13.8, "upper_mark_eV": -13.3}, "Ag 4d": {"electrons_per_atom": 9.9, "centre_eV": -4.67, "lower_mark_eV": -5.7, "upper_mark_eV": -3.1}, "Au 5d": {"electrons_per_atom": 9.7, "centre_eV": -4.58, "lower_mark_eV": -5.7, "upper_mark_eV": -3.2}, "Ga 4s": {"electrons_per_atom": 1.6, "centre_eV": -5.84, "lower_mark_eV": -8.0, "upper_mark_eV": -1.5}, "Ga 4p": {"electrons_per_atom": 2.4, "centre_eV": -2.87, "lower_mark_eV": -6.0, "upper_mark_eV": -0.3}}, "states_at_the_fermi_level_per_eV_per_atom": 0.38, "mean_states_per_eV_per_atom_in_ranges_from_the_fermi_level": {"−1.5 to 0 eV": 0.35, "−0.3 to 0 eV": 0.43, "0 to 0.3 eV": 0.37, "0 to 1.5 eV": 0.46}, "shares_at_the_fermi_level_percent": {"Ga 4p": 39, "Ba 5d": 21, "Au 5d": 9, "Ga 4s": 4, "Ag 4d": 2, "the rest": 27}, "states_at_the_fermi_level_per_eV_per_atom_of_its_element": {"Ba 5d": 0.39, "Ag 4d": 0.036, "Au 5d": 0.081, "Ga 4s": 0.072, "Ga 4p": 0.73}}, "ground_state": {"method": "r²SCAN", "program": "our DFT code", "energy_above_hull_meV_per_atom": 68, "magnetic_order": "none"}, "notes_on_the_results": {"notes": ["Within 1.5 eV of the Fermi level the density of states, per eV and atom and averaged over about 0.1 eV, is highest (0.58) at +0.90 eV. Within 1.5 eV of the Fermi level it is lowest (0.21) at −1.10 eV."]}, "run_times": {"this_property": ["Our DFT code, r²SCAN single point with density of states, 2 runs (5 atoms, 9×9×9 k-mesh, 16×16×16 k-mesh for the density of states): 21 s each on 16 vCPUs (AMD EPYC).", "Of these, the runs added for the analysis of the shells (methods run: r²SCAN) used 5.6 vCPU-minutes.", "Of these, the runs added for the analysis of the Fermi level (methods run: r²SCAN) used 5.6 vCPU-minutes.", "A calculation may also rest on runs that weren't added for it."]}}